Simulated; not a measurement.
{"series": "Metals at charge 0 in amorphous GeO₂", "what_changes": "the metal", "about": "These values are gathered from the members' own records, and the series may have further members that aren't given here. A pair of members is compared in the methods that have both. The methods disagree on it if two put it in opposite orders, each by more than any stated margin, and it's otherwise too close to tell if one is within that margin. Signs are counted likewise. A percentage is null where the mean size is within the margin. Agreement between methods doesn't show that they're right.", "quantities": [{"quantity": "the barrier to moving 10 Å from the lowest site, in eV", "methods_and_checks": ["Plane-wave PAW DFT, at Γ, as means over one to four periodic amorphous cells. The cells were quenched by a learned potential, or built by bond switching with an assumed chemistry and annealed by one, and then relaxed by DFT. r²SCAN found the structures. The other methods are single points at its lowest sites and its one or two highest tops, and may themselves prefer others. DD-PBE0 is PBE0 with 1/ε∞ of exact exchange. The guest is one added atom, and a charge is the whole cell's. The barriers missed their check, as singly charged ions' barriers in SiO₂ and As₂Se₃ were about a quarter too low, and most other films and charges are unchecked. Cells scatter by about 20%, and barriers over 2.8 eV are usually too high, as lower chains are missed."], "members": [{"member": "Be", "note": "r²SCAN's cells give 3.71 and 3.05. Some have doubts on their state or path.", "r²SCAN": 3.38, "r²SCAN+rVV10": 3.35, "PBEsol": 2.9, "HSE06": 3.62, "DD-PBE0": 4.06}, {"member": "Ti", "note": "r²SCAN's cells give 5.88 and 4.28. Some have doubts on their state or path.", "r²SCAN": 5.08, "r²SCAN+rVV10": 5.06, "PBEsol": 4.59, "HSE06": 5.29, "DD-PBE0": 5.85}, {"member": "Mn", "note": "r²SCAN's cells give 2.78 and 2.49. Some have doubts on their state or path.", "r²SCAN": 2.64, "r²SCAN+rVV10": 2.63, "PBEsol": 2.29, "HSE06": 2.7, "DD-PBE0": 2.96}, {"member": "Co", "note": "r²SCAN's cells give 2.79 and 2.76. Some have doubts on their state or path.", "r²SCAN": 2.77, "r²SCAN+rVV10": 2.73, "PBEsol": 2.23, "HSE06": 3.26, "DD-PBE0": 3.8}, {"member": "Ni", "note": "r²SCAN's cells give 2.42 and 2.36. Some have doubts on their state or path.", "r²SCAN": 2.39, "r²SCAN+rVV10": 2.39, "PBEsol": 1.78, "HSE06": 2.48, "DD-PBE0": 2.99}, {"member": "Cu", "note": "r²SCAN's cells give 1.74 and 1.63.", "r²SCAN": 1.69, "r²SCAN+rVV10": 1.7, "PBEsol": 1.26, "HSE06": 1.95, "DD-PBE0": 2.31}, {"member": "Ge", "note": "r²SCAN's cells give 3.56 and 2.68. Some have doubts on their state or path.", "r²SCAN": 3.12, "r²SCAN+rVV10": 3.11, "PBEsol": 2.83, "HSE06": 3.21, "DD-PBE0": 3.52}, {"member": "Mo", "note": "r²SCAN's cells give 4.30 and 3.97. Some have doubts on their state or path.", "r²SCAN": 4.13, "r²SCAN+rVV10": 4.08, "PBEsol": 3.76, "HSE06": 4.35, "DD-PBE0": 4.72}, {"member": "Ru", "note": "r²SCAN's cells give 2.38 and 2.51. Some have doubts on their state or path.", "r²SCAN": 2.44, "r²SCAN+rVV10": 2.44, "PBEsol": 2.75, "HSE06": 2.3, "DD-PBE0": 2.18}, {"member": "Rh", "note": "r²SCAN's cells give 1.56 and 1.71.", "r²SCAN": 1.64, "r²SCAN+rVV10": 1.65, "PBEsol": 1.79, "HSE06": 1.75, "DD-PBE0": 1.85}, {"member": "W", "note": "r²SCAN's cells give 6.81 and 4.93. Some have doubts on their state or path.", "r²SCAN": 5.87, "r²SCAN+rVV10": 5.83, "PBEsol": 5.3, "HSE06": 6.22, "DD-PBE0": 6.8}, {"member": "Ir", "note": "r²SCAN's cells give 2.37 and 2.42.", "r²SCAN": 2.4, "r²SCAN+rVV10": 2.44, "PBEsol": 2.85, "HSE06": 2.15, "DD-PBE0": 2.13}], "agreement": {"margin": 0.15, "all methods": {"on_each_member's_sign": {"agree": 12, "disagree": 0}, "on_each_pair's_order": {"agree": 47, "disagree": 9, "too_close_to_tell": 10}}, "r²SCAN+rVV10 against r²SCAN": {"on_each_member's_sign": {"agree": 12, "disagree": 0}, "on_each_pair's_order": {"agree": 61, "disagree": 0, "too_close_to_tell": 5}, "mean_difference": -0.0117, "mean_absolute_difference_as_percent_of_the_mean_size": 0.7, "mean_absolute_difference_in_changes_between_members_as_percent_of_their_mean_size": 2.1}, "PBEsol against r²SCAN": {"on_each_member's_sign": {"agree": 12, "disagree": 0}, "on_each_pair's_order": {"agree": 51, "disagree": 4, "too_close_to_tell": 11}, "mean_difference": -0.268, "mean_absolute_difference_as_percent_of_the_mean_size": 13.4, "mean_absolute_difference_in_changes_between_members_as_percent_of_their_mean_size": 26.9}, "HSE06 against r²SCAN": {"on_each_member's_sign": {"agree": 12, "disagree": 0}, "on_each_pair's_order": {"agree": 60, "disagree": 0, "too_close_to_tell": 6}, "mean_difference": 0.144, "mean_absolute_difference_as_percent_of_the_mean_size": 6.7, "mean_absolute_difference_in_changes_between_members_as_percent_of_their_mean_size": 15.8}, "DD-PBE0 against r²SCAN": {"on_each_member's_sign": {"agree": 12, "disagree": 0}, "on_each_pair's_order": {"agree": 57, "disagree": 2, "too_close_to_tell": 7}, "mean_difference": 0.468, "mean_absolute_difference_as_percent_of_the_mean_size": 17.8, "mean_absolute_difference_in_changes_between_members_as_percent_of_their_mean_size": 32.6}}}]}